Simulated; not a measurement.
{"formula": "In2Te2S", "space_group": "I4_1md", "property": "piezoelectric response", "method": {"name": "r²SCAN+rVV10, from the Berry phases and stresses of strained cells, the Born charges and the vibrations at Γ, at 0 K, with the response to a field in r²SCAN", "program": "dft", "known_error": "In our tests of r²SCAN on three crystals like wurtzite, d₃₃ was 2 to 20% from the measured one, and a soft crystal's coefficients, or those whose electrons' and atoms' parts largely cancel, can be much further off."}, "notes": ["The coefficients are the independent ones of one domain, in Voigt's notation, with x along a and y in the plane of a and b. e is for a held strain, and d for a free crystal. Both change sign in the inverted crystal.", "The values leave out spin–orbit coupling.", "The remaining notes are on the crystal's structure and ground state.", "The gap in r²SCAN+rVV10 is typically 20 to 30% too narrow, by our tests."], "values": {"largest_longitudinal_e_C_per_m2": null, "largest_longitudinal_d_pC_per_N": null, "largest_shear_d_pC_per_N": null, "size_of_hydrostatic_d_pC_per_N": null, "largest_longitudinal_g_mV_m_per_N": null, "largest_thickness_coupling_k2_percent": null, "largest_shear_thickness_coupling_k2_percent": null, "largest_clamped_film_e31f_C_per_m2": null, "largest_harvesting_figure_GPa": null, "e_C_per_m2": null, "d_pC_per_N": null}, "structure": {"cell": {"a": 7.837, "c": 12.942}, "sites": [["In", "8b", 0, 0.2445, 0], ["Te", "8b", 0, 0.2363, 0.2163], ["S", "4a", 0, 0, 0.6443]], "relaxed_in": "r²SCAN+rVV10", "starting_structure": "a calculated one from the Alexandria database"}, "ground_state": {"method": "r²SCAN+rVV10", "program": "dft", "energy_above_hull_meV_per_atom": 126, "magnetic_order": "none"}, "notes_on_the_results": {"notes": ["No reliable coefficients were found. With the atoms free, the lowest eigenvalue of the elastic constants, which counts a shear's constant twice, is −15.3 GPa, and still −8.9 GPa with the vibrations and strains stiffened by their likely error, so in this method the structure is mechanically unstable. The lowest eigenvalue belongs to the strain ε₆, with x along a and y in the plane of a and b. What the strained cells gave in r²SCAN+rVV10 follows. Those numbers are for a cell that is held in this shape, and don't count as results. Elastic constants, with the atoms free and no field: C₁₁ = 48.1, C₁₂ = 11.6, C₁₃ = 5.3, C₃₃ = 26.1, C₄₄ = 9.4 and C₆₆ = −7.6 GPa. Piezoelectric stress coefficients, with x along a and y in the plane of a and b: e₁₅ = −0.11, e₃₁ = −0.11 and e₃₃ = 0.05 C/m².", "The remaining notes are on the crystal's structure and ground state.", "Another structure of this formula, one from Alexandria in space group C2/m, lies 61 meV per atom below the crystal."]}, "run_times": {"this_property": ["r²SCAN+rVV10 finite-difference Γ-point phonons with their ground state (10 atoms, 75 k-points): 70 s on 16 vCPUs (AMD EPYC).", "r²SCAN DFPT permittivity and Born charges with their ground state (10 atoms, 75 k-points, 6×6×6 k-mesh for the density and further k-points of its own for the field's response): 48 s on 16 vCPUs (AMD EPYC).", "r²SCAN+rVV10 single point with Berry-phase polarisation, 3 runs (10 atoms, 5×5×5 k-mesh): 25 to 38 s each on 4 vCPUs (AMD EPYC), summing to 99 s.", "r²SCAN+rVV10 single point with Berry-phase polarisation, 2 runs (10 atoms, 5×5×5 k-mesh): 14 to 15 s each on 16 vCPUs (AMD EPYC).", "Together these used 46 vCPU-minutes."]}}